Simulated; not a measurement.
{"formula": "BiCuOTe", "space_group": "P4/nmm", "property": "effective masses", "method": {"name": "HSE06 with spin–orbit coupling and without phonons, as the bare bands' conductivity masses, averaged over each edge's carriers at 300 K", "program": "dft"}, "notes": ["Coordinates of k are in the reciprocal axes of the conventional cell.", "The remaining notes are on the crystal's structure and ground state.", "r²SCAN puts Cu's and Ag's filled d levels too high, so such a compound's gap is typically 0.6 to 1.1 eV too narrow, and can close."], "caution": "Some of these results are doubtful; see the notes after them.", "values": {"electron_mass_mₑ": 0.23, "electron_mass_in_the_lightest_direction_mₑ": 0.18, "electron_mass_in_the_heaviest_direction_mₑ": 0.51, "electron_density_of_states_mass_mₑ": 0.6, "effective_density_of_conduction_states_at_300_K_per_cm3": 1.2e+19, "hole_mass_mₑ": 0.33, "hole_mass_in_the_lightest_direction_mₑ": 0.25, "hole_mass_in_the_heaviest_direction_mₑ": 0.94, "hole_density_of_states_mass_mₑ": 0.53, "effective_density_of_valence_states_at_300_K_per_cm3": 9.6e+18}, "structure": {"origin_choice": 2, "cell": {"a": 4.026, "c": 9.644}, "sites": [["Bi", "2c", 0.25, 0.25, 0.3741], ["Cu", "2a", 0.75, 0.25, 0], ["O", "2b", 0.75, 0.25, 0.5], ["Te", "2c", 0.25, 0.25, 0.8219]], "relaxed_in": "r²SCAN", "starting_structure": "a calculated one from the Materials Project"}, "ground_state": {"method": "r²SCAN", "program": "dft", "energy_above_hull_meV_per_atom": 24, "magnetic_order": "none"}, "notes_on_the_results": {"notes": ["Electrons at 300 K, from the DFT code's levels in HSE06, with spin–orbit coupling. The sums are on a k-mesh of 50,176 points, which is filled where there are carriers. HSE06's levels were found at 339 distinct points, and give a gap of 0.20 eV. Of the electrons, 45% lie in one valley at Γ and 53% in one valley at M, 0.02 eV further from the gap.", "Over all their valleys, the conductivity mass is 0.18 mₑ in the ab plane and 0.51 along c, with a harmonic mean of 0.23. The density-of-states mass is 0.60 mₑ, and so the complexity factor is 4.3, which is that mass over the conductivity mass's harmonic mean in all three directions, both unrounded, to the power 3/2. Somewhere among the calculated states within 0.1 eV of the edge and the valleys within 0.2 eV, the band meets the next.", "HSE06 can misplace one valley against another by 0.1 eV. The assured values, the least that are left with any one moved that far, though none beyond 0.2 eV is moved towards the edge, are 0.36 mₑ for the density-of-states mass and 2.4 for the complexity factor. With such a move either way, of the farther valleys too, or with none, the conductivity mass is estimated at 0.11 to 0.30 mₑ in whichever direction is then lightest, and 0.35 to 3.49 in the heaviest.", "The least direct gap is only 0.29 eV. Light masses often go nearly as that gap, and then share HSE06's error in it. Their mean at 300 K can be well above the mass at the edge itself.", "Holes at 300 K, from the DFT code's levels in HSE06, with spin–orbit coupling. The sums are on a k-mesh of 75,264 points, which is filled where there are carriers. HSE06's levels were found at 1,120 distinct points, and give a gap of 0.20 eV. Of the holes, 22% lie in one valley at Z and 78% in four valleys near k = (0.33, 0, 0.5), 0.05 eV further from the gap.", "Over all their valleys, the conductivity mass is 0.25 mₑ in the ab plane and 0.94 along c, with a harmonic mean of 0.33. The density-of-states mass is 0.53 mₑ, and so the complexity factor is 2.0, which is that mass over the conductivity mass's harmonic mean in all three directions, both unrounded, to the power 3/2. Among the calculated states within 0.1 eV of the edge and the valleys within 0.2 eV, the next band lies at least 0.39 eV lower at the same wavevector.", "HSE06 can misplace one valley against another by 0.1 eV. The assured values, the least that are left with any one moved that far, though none beyond 0.2 eV is moved towards the edge, are 0.20 mₑ for the density-of-states mass and 0.9 for the complexity factor. With such a move either way, of the farther valleys too, or with none, the conductivity mass is estimated at 0.16 to 0.29 mₑ in whichever direction is then lightest, and 0.54 to 1.20 in the heaviest."], "on_the_method": {"known_error": "We have no test on so narrow a gap, and in our tests on 15 crystals without moments and with gaps over 1 eV, HSE06's electron masses were typically 10% from the measured ones, while holes' are less sure."}}, "run_times": {"this_property": ["HSE06 single point with band energies, 2 runs (8 atoms, 147 k-points, bands at 5 k-points): 49 to 64 s each on 16 vCPUs (AMD EPYC).", "HSE06 single point (8 atoms, 147 k-points): 48 s on 16 vCPUs (AMD EPYC).", "r²SCAN single point with band energies, 2 runs (8 atoms, 36 k-points): 6 s (bands at 37 k-points) and 6 s (bands at 38 k-points) on 4 vCPUs (AMD EPYC).", "r²SCAN+SOC single point with band energies, 2 runs (8 atoms, 36 k-points): 18 s (bands at 37 k-points) and 43 s (bands at 38 k-points) on 16 vCPUs.", "HSE06+SOC single point with band energies, 129 runs (8 atoms, 75 k-points): from 97 s (bands at 1 k-point) to 26 min (bands at 12 k-points) on 16 vCPUs, summing to 21 h.", "Together these used 339 vCPU-hours."]}}